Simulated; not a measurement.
{"formula": "CoIn2", "space_group": "P4/mmm", "property": "Bader charges", "method": {"name": "r²SCAN, with Bader's analysis of the density", "program": "our DFT code", "known_error": "In our tests on over 100 crystals, our DFT code's and VASP's mean charges of an element differed by 0.01 e in the median, and by about 0.3 e at most, in perchlorates, where our DFT code's match a calculation with all the electrons."}, "notes": ["A Bader charge is not an oxidation state: in a salt it's usually smaller, and in an alloy it also counts how the atoms share the space.", "Our own script averages the atoms' charges, and gives any maximum of the density on a bond between two like atoms of a non-metal or metalloid to those atoms.", "Electrons between the atoms, as in an electride, count as an atom's unless the density has a maximum there.", "The remaining notes are on the crystal's structure and ground state.", "r²SCAN puts the magnetic metals Cr, Fe and Co too low in energy beside many of their compounds, so one that has been made can seem unstable, most of all where that element is among its competing phases.", "r²SCAN can give a metal moments that are too large, or that the real one lacks, and can choose the wrong order."], "caution": "The crystal's structure or ground state is in some doubt; see the notes after the results.", "structure": {"cell": {"a": 4.469, "c": 2.933}, "sites": [["Co", "1a", 0, 0, 0], ["In", "2e", 0, 0.5, 0.5]], "relaxed_in": "r²SCAN", "starting_structure": "a calculated one from the Alexandria database"}, "values": {"mean_charges_e": {"Co": -0.31, "In": 0.16}, "mean_basin_volumes_Å3": {"Co": 14.5, "In": 22.1}}, "ground_state": {"method": "r²SCAN", "program": "our DFT code", "energy_above_hull_meV_per_atom": 53, "magnetic_order": "ferrimagnetic", "kind_of_order_is_decided_in_this_method": false}, "notes_on_the_results": {"notes": ["The remaining notes are on the crystal's structure and ground state.", "The crystal's relaxation moved far from the starting structure.", "The crystal's relaxation began in space group I4/mcm with 6 atoms in the primitive cell, and ended within 0.03 Å of the higher symmetry of space group P4/mmm."]}, "run_times": {"this_property": ["Our DFT code, r²SCAN single point with Bader charges (6 atoms, 768 k-points, spin-polarised): 3.5 min on 4 vCPUs (Intel Xeon)."]}}